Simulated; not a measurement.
{"material": "amorphous Al₀.₅P₀.₅O₁.₄₅N₀.₃₆ on InGaAs₂", "family": "amorphous insulators on silicon, germanium and other cubic channels", "design": {"channel": "InGaAs2", "host": "P", "guest": "Al", "share": 0.5, "nitrogen": 0.2}, "what": "one cell of amorphous Al₀.₅P₀.₅O₁.₄₅N₀.₃₆", "formula": "Al21N16O60P21", "method": "Quenched from the melt with the learned potential PET-MAD, which also gave the vibrations, and relaxed with its cell in r²SCAN (our DFT code). The gap with vibrations is from one snapshot, so its difference from the gap at rest is noisy. A gap is at Γ. It passes over one filled level for every 20 anions, and up to as many empty ones that are spread over fewer than ten atoms. The optical permittivity is from r²SCAN in VASP.", "check_against_measurements": {"summary": "This method failed its check, against internal photoemission from one group on 12 channels and photoemission from seven groups on silicon. Between channels, a change in the insulator's conduction edge over the channel's valence edge was 0.68 eV off (root mean square), where 0.5 was allowed and predicting no change gives 0.70. A change of insulator was 0.69 eV off for electrons, against 0.64, and 0.87 for holes, against 0.92. Without silica, both were about twice as far off as predicting no change. Against internal photoemission, the conduction edges of insulators other than silica lay 0.5 eV too low on silicon, on average, and 0.5 eV too high on germanium. Barriers for holes were 0.7 eV too high on average, and Al₂O₃'s and HfO₂'s on silicon 0.9 to 2.3 eV too high. Nine of the alloy channels weren't compared, SiGe among them. The channel's gap, which the barrier for electrons subtracts, is unchecked, as are the density, the permittivity and the bonds.", "properties": {}}, "caveats": ["By our own rule, a cell is partly crystallised if its cations' strongest Bragg peak is over half a perfect crystal's. Glassy ones have 0.15 to 0.4 of it, and some lie between.", "The hybrid's gaps of these glasses can miss those of real films by about 2 eV either way. Silica's is 9.9 eV against a measured 8.9 (Afanas'ev and Stesmans, 2000)."], "quench_ps": 14.1, "partly_crystallised": false, "density_g_cm3": 2.414, "optical_permittivity_zz": 2.464, "gap_ev": {"r2scan": 4.469, "hse06": 5.44, "dielectric_dependent_pbe0": 7.654, "dielectric_dependent_pbe0_with_vibrations": 7.272}, "cations": {"Al": {"anions_around": 4.19, "median_bond_angstrom": 1.787}, "P": {"anions_around": 3.952, "median_bond_angstrom": 1.549}}, "largest_force_left_ev_angstrom": 0.042, "structure_from_learned_potential": {"lattice_angstrom": [[11.834, 0.0, 0.0], [0.0, 11.834, 0.0], [0.0, 0.0, 11.834]], "sites_fractional": [["O", 0.6138, 0.6817, 0.158], ["P", 0.7897, 0.3351, 0.4405], ["O", 0.5219, 0.4662, 0.3714], ["O", 0.8488, 0.1959, 0.9076], ["O", 0.2523, 0.1617, 0.8718], ["N", 0.3946, 0.3408, 0.9887], ["Al", 0.6038, 0.3967, 0.2719], ["Al", 0.7412, 0.7031, 0.8788], ["P", 0.6888, 0.4714, 0.889], ["O", 0.4007, 0.5422, 0.7724], ["O", 0.2338, 0.3774, 0.8476], ["P", 0.05, 0.3046, 0.1514], ["Al", 0.6361, 0.1492, 0.1999], ["O", 0.3227, 0.8503, 0.4743], ["Al", 0.8709, 0.4754, 0.2351], ["Al", 0.5276, 0.3462, 0.0614], ["Al", 0.8162, 0.9878, 0.5392], ["Al", 0.5912, 0.7201, 0.2998], ["Al", 0.4659, 0.8097, 0.5071], ["O", 0.0841, 0.4084, 0.7032], ["N", 0.2498, 0.7706, 0.7161], ["O", 0.9331, 0.5434, 0.3439], ["Al", 0.9306, 0.4756, 0.9947], ["O", 0.4462, 0.8165, 0.66], ["Al", 0.3863, 0.4134, 0.8542], ["O", 0.0164, 0.5622, 0.575], ["O", 0.8096, 0.772, 0.9905], ["P", 0.083, 0.0151, 0.4775], ["P", 0.6602, 0.5739, 0.1024], ["O", 0.777, 0.1505, 0.2143], ["N", 0.8011, 0.8781, 0.6523], ["O", 0.0034, 0.1869, 0.1281], ["P", 0.6686, 0.2005, 0.5973], ["O", 0.7529, 0.3901, 0.3181], ["P", 0.6936, 0.6743, 0.5163], ["Al", 0.0216, 0.9016, 0.8269], ["O", 0.6517, 0.7819, 0.7901], ["O", 0.1486, 0.9794, 0.8303], ["N", 0.619, 0.3524, 0.9203], ["O", 0.603, 0.9585, 0.697], ["P", 0.5907, 0.2835, 0.8038], ["P", 0.0298, 0.8873, 0.1771], ["N", 0.6206, 0.5622, 0.5485], ["O", 0.2472, 0.7693, 0.2963], ["O", 0.8236, 0.6651, 0.5542], ["N", 0.1564, 0.896, 0.148], ["N", 0.1463, 0.9485, 0.3786], ["O", 0.0178, 0.8124, 0.7028], ["O", 0.9154, 0.0045, 0.8274], ["Al", 0.5272, 0.514, 0.6758], ["O", 0.8236, 0.4327, 0.5182], ["O", 0.6459, 0.5059, 0.7704], ["O", 0.5564, 0.2744, 0.1991], ["O", 0.6062, 0.1334, 0.0483], ["O", 0.0972, 0.1441, 0.4643], ["O", 0.9539, 0.9915, 0.4852], ["N", 0.6836, 0.2719, 0.7144], ["O", 0.8987, 0.2684, 0.4156], ["P", 0.507, 0.5578, 0.4624], ["P", 0.8498, 0.0728, 0.915], ["O", 0.9582, 0.6198, 0.0059], ["O", 0.3632, 0.831, 0.1245], ["P", 0.1256, 0.4496, 0.8228], ["N", 0.9574, 0.4021, 0.1291], ["O", 0.7159, 0.0266, 0.8932], ["Al", 0.4035, 0.884, 0.9935], ["O", 0.814, 0.448, 0.9023], ["O", 0.5165, 0.9455, 0.4631], ["N", 0.3545, 0.9883, 0.7578], ["O", 0.3044, 0.9911, 0.9725], ["O", 0.3971, 0.8016, 0.8691], ["O", 0.4781, 0.3374, 0.7555], ["O", 0.1342, 0.9762, 0.5926], ["O", 0.0369, 0.4202, 0.9053], ["O", 0.5724, 0.0679, 0.3029], ["Al", 0.0492, 0.273, 0.4126], ["P", 0.6725, 0.8505, 0.6803], ["Al", 0.2568, 0.278, 0.9737], ["P", 0.2415, 0.788, 0.1587], ["N", 0.5881, 0.4682, 0.1358], ["O", 0.1385, 0.7606, 0.4862], ["Al", 0.902, 0.5528, 0.4815], ["P", 0.6055, 0.964, 0.3717], ["O", 0.2118, 0.6817, 0.1031], ["Al", 0.8839, 0.7496, 0.6788], ["O", 0.0126, 0.8121, 0.9414], ["Al", 0.2722, 0.6162, 0.7239], ["O", 0.543, 0.1436, 0.8438], ["N", 0.681, 0.2715, 0.4827], ["O", 0.221, 0.5354, 0.6057], ["Al", 0.4943, 0.0528, 0.7039], ["P", 0.6023, 0.062, 0.9438], ["O", 0.4282, 0.5126, 0.5569], ["Al", 0.1417, 0.8283, 0.6209], ["O", 0.1065, 0.3848, 0.4979], ["N", 0.6602, 0.5862, 0.9627], ["O", 0.9712, 0.9873, 0.2301], ["O", 0.8461, 0.6645, 0.7871], ["O", 0.0896, 0.3097, 0.2759], ["O", 0.5448, 0.1508, 0.604], ["O", 0.6003, 0.8648, 0.2879], ["P", 0.2133, 0.8365, 0.4069], ["O", 0.7614, 0.1105, 0.6022], ["O", 0.5313, 0.9583, 0.9605], ["O", 0.1643, 0.5711, 0.8191], ["P", 0.934, 0.7454, 0.0216], ["N", 0.6281, 0.7801, 0.5684], ["P", 0.359, 0.8422, 0.7507], ["Al", 0.8945, 0.0947, 0.1577], ["O", 0.7841, 0.5562, 0.1434], ["O", 0.7247, 0.9721, 0.4211], ["O", 0.1569, 0.3105, 0.0748], ["P", 0.2613, 0.0337, 0.8587], ["O", 0.7086, 0.6761, 0.3866], ["N", 0.9514, 0.7862, 0.1496], ["N", 0.4814, 0.6792, 0.4078], ["O", 0.8726, 0.0194, 0.0309], ["P", 0.11, 0.4751, 0.5873]]}, "structure_after_r2scan": {"lattice_angstrom": [[11.886, 0.101, 0.219], [0.101, 11.894, 0.002], [0.219, 0.002, 11.688]], "sites_fractional": [["O", 0.6114, 0.6839, 0.1658], ["P", 0.791, 0.3321, 0.4453], ["O", 0.5283, 0.456, 0.3848], ["O", 0.8549, 0.2008, 0.8993], ["O", 0.2463, 0.1684, 0.8653], ["N", 0.3944, 0.342, 0.9978], ["Al", 0.6097, 0.391, 0.2794], ["Al", 0.7407, 0.7034, 0.8841], ["P", 0.6924, 0.4722, 0.8959], ["O", 0.4006, 0.5492, 0.7822], ["O", 0.2397, 0.3839, 0.8527], ["P", 0.0475, 0.3053, 0.1506], ["Al", 0.6388, 0.1465, 0.2035], ["O", 0.3347, 0.8595, 0.439], ["Al", 0.8708, 0.4783, 0.2409], ["Al", 0.5256, 0.3508, 0.0705], ["Al", 0.8162, 0.9847, 0.5402], ["Al", 0.5838, 0.706, 0.3106], ["Al", 0.4671, 0.8086, 0.4894], ["O", 0.0968, 0.4056, 0.7034], ["N", 0.2543, 0.7696, 0.7047], ["O", 0.9328, 0.5426, 0.3498], ["Al", 0.9311, 0.4785, 0.9971], ["O", 0.4385, 0.8481, 0.6386], ["Al", 0.3874, 0.4239, 0.8678], ["O", 0.0153, 0.5562, 0.579], ["O", 0.8058, 0.7713, 0.9973], ["P", 0.0816, 0.0117, 0.471], ["P", 0.6594, 0.574, 0.1107], ["O", 0.7773, 0.1485, 0.225], ["N", 0.8001, 0.8731, 0.6501], ["O", 0.999, 0.1908, 0.1256], ["P", 0.6665, 0.1975, 0.6025], ["O", 0.7578, 0.3894, 0.3226], ["P", 0.69, 0.6692, 0.5221], ["Al", 0.0216, 0.9041, 0.8231], ["O", 0.6512, 0.7791, 0.7933], ["O", 0.1448, 0.9836, 0.8323], ["N", 0.624, 0.3554, 0.9301], ["O", 0.6039, 0.9576, 0.7013], ["P", 0.5928, 0.2841, 0.8153], ["P", 0.0308, 0.8878, 0.1704], ["N", 0.6174, 0.5598, 0.5602], ["O", 0.2449, 0.7655, 0.2781], ["O", 0.8184, 0.6592, 0.559], ["N", 0.1559, 0.8942, 0.133], ["N", 0.1436, 0.9435, 0.3683], ["O", 0.0187, 0.8107, 0.6987], ["O", 0.9152, 0.0061, 0.8195], ["Al", 0.5307, 0.4997, 0.6901], ["O", 0.821, 0.4281, 0.5256], ["O", 0.6531, 0.507, 0.7771], ["O", 0.5601, 0.2726, 0.2058], ["O", 0.6146, 0.1223, 0.0573], ["O", 0.0977, 0.1396, 0.4593], ["O", 0.9532, 0.9904, 0.4809], ["N", 0.6817, 0.27, 0.7175], ["O", 0.9019, 0.2668, 0.4201], ["P", 0.5066, 0.5458, 0.4768], ["P", 0.8493, 0.0786, 0.9078], ["O", 0.9573, 0.6213, 0.0082], ["O", 0.3648, 0.8348, 0.1093], ["P", 0.1308, 0.4518, 0.8238], ["N", 0.9573, 0.4051, 0.1316], ["O", 0.7176, 0.0381, 0.8836], ["Al", 0.4055, 0.894, 0.9789], ["O", 0.8168, 0.4493, 0.9089], ["O", 0.511, 0.9707, 0.4886], ["N", 0.3427, 0.9948, 0.7416], ["O", 0.305, 0.9998, 0.9628], ["O", 0.3979, 0.8118, 0.8535], ["O", 0.4868, 0.3533, 0.7662], ["O", 0.1329, 0.9711, 0.585], ["O", 0.0384, 0.423, 0.9051], ["O", 0.5711, 0.0533, 0.298], ["Al", 0.0509, 0.2714, 0.414], ["P", 0.6712, 0.8483, 0.6824], ["Al", 0.2603, 0.2776, 0.9733], ["P", 0.2442, 0.788, 0.14], ["N", 0.5878, 0.4694, 0.1468], ["O", 0.1567, 0.7579, 0.4783], ["Al", 0.9003, 0.5457, 0.49], ["P", 0.5994, 0.9664, 0.3866], ["O", 0.2215, 0.6832, 0.0803], ["Al", 0.8853, 0.748, 0.6799], ["O", 0.006, 0.8127, 0.9366], ["Al", 0.2765, 0.6155, 0.72], ["O", 0.5443, 0.1639, 0.8645], ["N", 0.6821, 0.268, 0.4848], ["O", 0.2214, 0.5392, 0.5986], ["Al", 0.4855, 0.0153, 0.6385], ["P", 0.6038, 0.0698, 0.942], ["O", 0.4315, 0.4948, 0.5728], ["Al", 0.1428, 0.8241, 0.6135], ["O", 0.1117, 0.3826, 0.496], ["N", 0.6611, 0.5874, 0.9705], ["O", 0.973, 0.9901, 0.2224], ["O", 0.8494, 0.6653, 0.7918], ["O", 0.0881, 0.3065, 0.2745], ["O", 0.5446, 0.1498, 0.6086], ["O", 0.5649, 0.8501, 0.3395], ["P", 0.2197, 0.836, 0.3907], ["O", 0.7597, 0.1066, 0.6021], ["O", 0.5319, 0.9672, 0.9507], ["O", 0.1637, 0.5734, 0.815], ["P", 0.9309, 0.7464, 0.022], ["N", 0.6257, 0.7799, 0.5689], ["P", 0.3515, 0.8524, 0.7392], ["Al", 0.8934, 0.0971, 0.1548], ["O", 0.7815, 0.5573, 0.1515], ["O", 0.7196, 0.9667, 0.4239], ["O", 0.1542, 0.3102, 0.0714], ["P", 0.2569, 0.0409, 0.8504], ["O", 0.7037, 0.6675, 0.3899], ["N", 0.9514, 0.789, 0.1498], ["N", 0.4738, 0.6635, 0.4195], ["O", 0.8672, 0.0267, 0.0263], ["P", 0.1147, 0.4737, 0.5857]]}, "run_times": ["r²SCAN and HSE06 on the channel's crystal in our DFT code (8 atoms): 279 s on 16 vCPUs (AMD EPYC).", "melt, quench and vibrations of the glass with PET-MAD, 6 runs (118 atoms): 2,009 to 2,146 s each on 4 vCPUs (AMD EPYC).", "r²SCAN relaxation of the glass in our DFT code, 6 runs (118 atoms): 98 to 514 s each on 16 vCPUs (AMD EPYC, Intel Xeon).", "levels of the glass in our DFT code, once with HSE06 and twice with dielectric-dependent PBE0, 6 runs (118 atoms): 332 to 387 s each on 16 vCPUs (AMD EPYC, Intel Xeon).", "melt and quench of the insulator on the channel with PET-MAD, 10 runs (268 atoms): 627 to 3,423 s each on 16 vCPUs (AMD EPYC, Intel Xeon).", "r²SCAN relaxation of the stack in our DFT code, 10 runs (268 atoms): 294 to 1,040 s each on 16 vCPUs (AMD EPYC, Intel Xeon)."]}